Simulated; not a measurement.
{"formula": "Ca3SnI2", "space_group": "Immm", "property": "relaxed structure and formation energy", "method": {"name": "r²SCAN+rVV10", "program": "dft"}, "notes": ["A learned potential took the relaxation's first steps, and DFT finished it. No distortion of lower symmetry was looked for, except any that an order of spins or orbitals brings, so the crystal may be unstable against one.", "The values with spin–orbit coupling rest on a further run, with no atom moved. All the others leave it out.", "The hull is built from a list of measured and predicted phases of these elements, in the same method. Most of those were relaxed by a learned potential and then loosely by DFT, which in a few left the potential's cell as it was.", "A label such as Ca1 counts that element's sites, in the structure's order.", "The formation energy is relative to fcc Ca, grey Sn and solid I₂.", "Our list of phases has no other structure of this formula, so none was compared."], "caution": "Some of these results are doubtful; see the notes after them.", "structure": {"cell": {"a": 4.659, "b": 6.265, "c": 14.235}, "sites": [["Ca", "2a", 0, 0, 0], ["Ca", "4i", 0, 0, 0.3621], ["Sn", "2d", 0.5, 0, 0.5], ["I", "4j", 0.5, 0, 0.1815]], "relaxed_in": "r²SCAN+rVV10", "before_relaxation": {"source": "a guess, made by putting other elements into a known structure and scaling its cell", "space_group": "Immm", "cell": {"a": 4.65, "b": 6.313, "c": 14.234}, "sites": [["Ca", "2a", 0, 0, 0], ["Ca", "4i", 0, 0, 0.3594], ["Sn", "2d", 0.5, 0, 0.5], ["I", "4j", 0.5, 0, 0.1815]]}}, "values": {"formation_energy_eV_per_atom": -1.249, "energy_above_hull_meV_per_atom": 66, "cohesive_energy_eV_per_atom": 3.42, "band_gap_eV": 0.25, "gap_is_direct": false, "least_direct_gap_eV": 0.43, "density_g_per_cm3": 3.94, "volume_Å3_per_atom": 34.63, "magnetic_order": "none", "formation_energy_with_spin_orbit_eV_per_atom": -1.24, "band_gap_with_spin_orbit_eV": 0.23, "least_direct_gap_with_spin_orbit_eV": 0.43, "dimensions_of_bonding": 3, "is_polar": false, "nearest_neighbours_Å": {"Ca–Sn": 3.05, "Ca–I": 3.19}, "neighbours": {"Ca1": "2 Sn at 3.13 Å (180° apart) and 4 I at 3.48 Å", "Ca2": "2 Sn at 3.05 Å and 4 I (2 at 3.19 and 2 at 3.47 Å)", "Sn": "6 Ca (4 at 3.05 and 2 at 3.13 Å) [octahedron, angles 80 to 100°]", "I": "6 Ca (2 at 3.19, 2 at 3.47 and 2 at 3.48 Å) [ICa₆ octahedron, angles 82 to 98°]"}, "shortest_distances_of_other_pairs_Å": {"Ca–Ca": 3.93}, "lowest_mixture_of_other_formulas": [{"formula": "CaI2", "space_group": "P-3m1", "share_of_atoms": 0.5, "formation_energy_eV_per_atom": -1.849, "structure_is_from": "the Materials Project"}, {"formula": "Ca2Sn", "space_group": "Pnma", "share_of_atoms": 0.5, "formation_energy_eV_per_atom": -0.78, "structure_is_from": "the Materials Project"}], "energy_above_that_mixture_meV_per_atom": 66}, "notes_on_the_results": {"notes": ["With a gap as narrow as this crystal's, r²SCAN+rVV10 can put the wrong valley lowest, as it does in Ge.", "Through its 4 I, Ca1 shares edges with 4 Ca, and corners with 12 Ca (Ca–I–Ca 82 to 180°). Through its 4 I, Ca2 shares edges with 5 Ca, and corners with 10 Ca (Ca–I–Ca 82 to 180°). That count leaves out Sn.", "No moments survive from a start with parallel spins.", "The band gap is indirect, from Γ to the zone-boundary point k = (0, 0, 1). The least direct gap lies at the zone-boundary point k = (0, 0, 1). Here k is in the reciprocal axes of the conventional cell.", "Spin–orbit coupling changes the gap by at most a third, and on average narrows the direct gaps by under a third of the least one, so the bands are taken not to be inverted by it.", "In r²SCAN+rVV10, a gap as narrow as this crystal's is often half the real one, or less."], "on_the_method": {"known_error": "On compounds with a large volume per atom in our tests, it missed measured formation enthalpies by 0.06 eV per atom and volumes by 1.7% on average. Its competing phases and elements may have used any of our builds. Put on one zero, their energies agreed within 0.13 meV per atom in nine of ten, but about one magnetic run in fifty ended in another state."}}, "run_times": {"relaxation_and_ground_state": ["The learned potential PET-MAD, first guess at the structure, which DFT may not use (6 atoms): 10 s on 4 vCPUs (Intel Xeon).", "r²SCAN+rVV10 single point, 5 runs (6 atoms): from 7 s (64 k-points) to 14 s (48 k-points, spin-polarised) on 4 vCPUs (Intel Xeon), summing to 48 s.", "r²SCAN+rVV10 relaxation (6 atoms, 96 k-points, 6 steps): 22 s on 4 vCPUs (Intel Xeon).", "r²SCAN+rVV10 single point with band energies (6 atoms, 135 k-points, bands at 116 k-points): 10 s on 16 vCPUs (Intel Xeon).", "r²SCAN+rVV10 single point with band energies (6 atoms, 135 k-points, bands at 8 k-points): 8 s on 4 vCPUs (Intel Xeon).", "r²SCAN+rVV10+SOC single point with band energies, 2 runs (6 atoms, 64 k-points): 6 s (with a search for the band edges over many further k-points) and 27 s (bands at 10 k-points) on 16 vCPUs.", "Together these used 17 vCPU-minutes."]}}